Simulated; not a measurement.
{"formula": "Rb2TlHgCl5", "space_group": "Cmcm", "property": "relaxed structure and formation energy", "method": {"name": "r²SCAN+rVV10", "program": "our DFT code"}, "notes": ["The values with spin–orbit coupling rest on a further run, with no atom moved. All the others leave it out. In our tests on six compounds, our DFT code and VASP differed by 0.01 eV per atom on average in the coupling's effect on the formation energy.", "The hull is built from a list of measured and predicted phases of these elements, in the same method. Most of those were relaxed by a learned potential and then loosely by DFT, which in a few left the potential's cell as it was.", "Without spin–orbit coupling, which lowers free atoms of Tl, Pb, Bi and Po, the cohesive energy is too high.", "A label such as Cl1 counts that element's sites, in the structure's order.", "The formation energy is relative to bcc Rb, hcp Tl, solid Hg and Cl₂ molecules.", "Our list of phases has no other structure of this formula, so none was compared.", "Without spin–orbit coupling, the gap in r²SCAN+rVV10 of a halide of Tl or Pb is typically about 10% too narrow."], "structure": {"cell": {"a": 4.14, "b": 20.98, "c": 12.299}, "sites": [["Rb", "8f", 0, 0.3745, 0.0288], ["Tl", "4c", 0, 0.0044, 0.25], ["Hg", "4c", 0, 0.7292, 0.25], ["Cl", "4a", 0, 0, 0], ["Cl", "4c", 0, 0.6026, 0.25], ["Cl", "4c", 0, 0.8523, 0.25], ["Cl", "8f", 0, 0.2216, 0.1056]], "relaxed_in": "r²SCAN+rVV10", "before_relaxation": {"source": "a calculated one from the Alexandria database", "space_group": "Cmc2_1", "cell": {"a": 4.551, "b": 18.694, "c": 15.122}, "sites": [["Rb", "4a", 0, 0.1031, 0], ["Rb", "4a", 0, 0.1579, 0.4561], ["Tl", "4a", 0, 0.4757, 0.2767], ["Hg", "4a", 0, 0.2227, 0.7166], ["Cl", "4a", 0, 0.0978, 0.6701], ["Cl", "4a", 0, 0.2554, 0.0967], ["Cl", "4a", 0, 0.3291, 0.3578], ["Cl", "4a", 0, 0.3402, 0.7808], ["Cl", "4a", 0, 0.4798, 0.9677]]}}, "values": {"formation_energy_eV_per_atom": -1.563, "energy_above_hull_meV_per_atom": 38, "cohesive_energy_eV_per_atom": 2.82, "band_gap_eV": 2.02, "gap_is_direct": false, "least_direct_gap_eV": 2.34, "density_g_per_cm3": 4.68, "volume_Å3_per_atom": 29.67, "magnetic_order": "none", "formation_energy_with_spin_orbit_eV_per_atom": -1.541, "band_gap_with_spin_orbit_eV": 1.99, "least_direct_gap_with_spin_orbit_eV": 2.31, "dimensions_of_bonding": 3, "is_polar": false, "nearest_neighbours_Å": {"Hg–Cl": 2.58, "Tl–Cl": 2.92, "Rb–Cl": 3.33}, "neighbours": {"Rb": "8 Cl at 3.33 to 3.46 Å", "Tl": "5 Cl (2 at 2.92, 2 at 3.08 and 1 at 3.19 Å)", "Hg": "6 Cl (1 at 2.58, 1 at 2.66 and 4 at 2.73 Å) [HgCl₆ octahedron, angles 81 to 99°]", "Cl1": "2 Tl at 3.08 Å and 4 Rb at 3.37 Å", "Cl2": "1 Hg at 2.66 Å, 2 Tl at 2.92 Å and 2 Rb at 3.46 Å", "Cl3": "1 Hg at 2.58 Å, 1 Tl at 3.19 Å and 4 Rb at 3.45 Å", "Cl4": "2 Hg at 2.73 Å (99° apart) and 3 Rb (2 at 3.33 and 1 at 3.34 Å)"}, "lowest_mixture_of_other_formulas": [{"formula": "Rb4HgCl6", "space_group": "R-3c", "share_of_atoms": 0.407, "formation_energy_eV_per_atom": -1.927, "structure_is_by_analogy": true}, {"formula": "RbHgCl3", "space_group": "Pnma", "share_of_atoms": 0.37, "formation_energy_eV_per_atom": -1.474, "structure_is_by_analogy": true}, {"formula": "TlCl", "space_group": "Pm-3m", "share_of_atoms": 0.222, "formation_energy_eV_per_atom": -1.214, "structure_is_from": "the Materials Project"}], "energy_above_that_mixture_meV_per_atom": 38}, "notes_on_the_results": {"notes": ["DFT reaches this structure both by itself and after a learned potential has taken the relaxation's first steps. No distortion of lower symmetry was looked for, except any that an order of spins or orbitals brings, so the crystal may be unstable against one.", "The crystal's relaxation began in space group Cmc2_1 with 18 atoms in the primitive cell, and ended within 0.03 Å of the higher symmetry of space group Cmcm.", "Through its 5 Cl, Tl shares corners with 4 Tl (Tl–Cl–Tl 90 to 180°) and 3 Hg. Through its 6 Cl, Hg shares edges with 2 Hg, and corners with 3 Tl. That count leaves out Rb.", "No moments survive from a start with parallel spins.", "The band gap is indirect, from a point near k = (0.42, 0, 0) to the zone-boundary point k = (0, 1, 0). The least direct gap lies at the zone-boundary point k = (0, 1, 0). Here k is in the reciprocal axes of the conventional cell."], "on_the_method": {"known_error": "On compounds with a large volume per atom in our tests, it missed measured formation enthalpies by 0.06 eV per atom and volumes by 1.7% on average. Its competing phases and elements may have used any of our builds. Put on one zero, their energies agreed within 0.13 meV per atom in nine of ten, but about one magnetic run in fifty ended in another state."}}, "run_times": {"relaxation_and_ground_state": ["The learned potential PET-MAD, first guess at the structure, which DFT may not use (18 atoms): 22 s on 4 vCPUs (AMD EPYC).", "Our DFT code, r²SCAN+rVV10 single point, 3 runs (18 atoms): from 19 s (10 k-points) to 80 s (20 k-points, spin-polarised) on 4 vCPUs (Intel Xeon), summing to 2.9 min.", "Our DFT code, r²SCAN+rVV10 relaxation, 4 runs (18 atoms): from 9 s (81 k-points, 2 steps) to 38 s (20 k-points, 11 steps) on 16 vCPUs, summing to 83 s.", "Our DFT code, r²SCAN+rVV10 relaxation (18 atoms, 10 k-points, 2 steps): 20 s on 4 vCPUs (Intel Xeon).", "Our DFT code, r²SCAN+rVV10 single point with band energies, 2 runs (18 atoms, 20 k-points): 11 s (bands at 50 k-points) and 17 s (bands at 16 k-points) on 16 vCPUs.", "Our DFT code, r²SCAN+rVV10+SOC single point with band energies (18 atoms, 10 k-points, bands at 10 k-points): 45 s on 16 vCPUs (Intel Xeon).", "Together these used 56 vCPU-minutes."]}}